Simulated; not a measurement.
{"material": "Ta₂Co on Si(001)", "family": "metallic compounds on silicon and germanium", "design": {"semiconductor": "Si", "face": "(001)", "contact": "Ta2Co"}, "name": "Ta₂Co on Si(001)", "semiconductor": "Si", "semiconductor_face": "(001)", "contact": "Ta2Co", "contact_structure": "relaxed from COD 1524529", "contact_space_group": "I4/mcm", "spin": "none, so any magnetic order is left out", "terminating_element": null, "segregated_element": null, "method": "Periodic cells of alternating semiconductor and contact, each with two interfaces and its own orientation of the contact, which takes the strain. The learned potential PET-MAD chose each cell's endings and arrangement. Our DFT code then relaxed all but the semiconductor's middle in r²SCAN (PAW, 480 eV). A barrier joins r²SCAN's Fermi level to the bulk's HSE06 band edges through the electrostatic potential in that middle, with spin–orbit coupling in the valence edge. It and the interface energy are means of the cell's two interfaces. The interface energy is against the bulk semiconductor and the strained contact, whose strain energy is the learned potential's, at the chemical potentials given, which are in the middle of any range that is left free, and against the pure element for any added atoms. That with no reservoir has each cell at the potentials that favour it least, of those that the two crystals allow. A relaxation has settled once its forces are under 0.12 eV/Å and the next step promises under 0.03 eV, or once they are under 0.35 eV/Å and two steps have gained under 0.03 eV.", "check_against_measurements": {"summary": "This method failed its comparison with measurements on such contacts. Against published barriers of 12 compound contacts on Si and Ge, half of them sputtered nitrides and most with one reading, it was 0.30 eV off (root mean square). The difference between two contacts was 0.36 eV off, which is worse than the 0.26 eV of predicting none, and had the right sign in only 7 of 18 pairs that differ by 0.2 eV or more. Three of the nitrides, including the worst miss, had an amorphous layer at the interface, which the calculation lacks, but it fails without them too. SiGe and interface energies are unchecked. So these values are this method's, and aren't known to be a real contact's.", "properties": {}}, "notes": ["every interface is clean and at 0 K; the search lets the outer 3 to 4 Å of each crystal mix, which for a reactive metal can take up most or all of the contact, as that may be only 11 Å thick", "the search is short and can miss the lowest arrangement, and the barriers have no image lowering or band bending", "the k-mesh is shifted to leave out the zone's centre, so states at a band's very edge aren't sampled; a negative barrier means that the Fermi level lies in the band, and its size is rough", "VASP supplied the band edges' small steps from the k-mesh to the true extrema, and the spin–orbit shift"], "caution": "Some of these results are doubtful; see the notes after them.", "electron_barrier_eV": 0.48, "hole_barrier_eV": 0.64, "hse06_band_gap_eV": 1.12, "interface_energy_J_per_m2": 0.21, "interface_energy_with_no_reservoir_J_per_m2": 0.38, "values_are": "means over the cells", "cells_without_a_result": 0, "barrier_standard_error_eV": 0.36, "barrier_standard_error_is": "from the difference between a cell's two interfaces", "chemical_potentials_against_the_elements_eV": {"Si": 0.0, "Ta": -0.14, "Co": -0.28}, "cells": [{"contact_face": "(001)", "contact_strains_percent": [0.0, 0.0], "area_angstrom2": 74.0, "formula": "Co26Si78Ta41", "electron_barrier_eV": 0.48, "hole_barrier_eV": 0.64, "interface_energy_J_per_m2": 0.21, "rough_electron_barriers_at_the_semiconductors_upper_and_lower_faces_from_the_field_in_its_middle_eV": [0.83, 0.12], "depth_of_the_deepest_atom_whose_bonding_differs_from_the_bulks_angstrom": 5.6, "k_mesh": [4, 4, 1], "largest_force_eV_per_angstrom": 0.046, "relaxation_settled": true, "thickest_mixed_layer_angstrom": 2.9, "contact_atoms": 67, "contact_atoms_over_3.6_angstrom_from_the_semiconductors": 39, "structure_from_the_learned_potential": {"lattice_angstrom": [[3.846, 7.693, 0.0], [-7.693, 3.846, 0.0], [-4.796, -0.629, 32.85]], "species": ["Co", "Co", "Co", "Co", "Ta", "Ta", "Ta", "Ta", "Ta", "Ta", "Ta", "Ta", "Co", "Co", "Co", "Co", "Si", "Si", "Si", "Si", "Si", "Si", "Si", "Si", "Co", "Si", "Ta", "Si", "Si", "Si", "Si", "Si", "Si", "Si", "Si", "Si", "Si", "Si", "Si", "Si", "Si", "Si", "Si", "Si", "Si", "Si", "Si", "Si", "Si", "Si", "Si", "Si", "Si", "Si", "Si", "Si", "Si", "Si", "Si", "Si", "Si", "Si", "Si", "Si", "Si", "Si", "Si", "Si", "Si", "Si", "Si", "Si", "Si", "Si", "Si", "Si", "Si", "Si", "Si", "Si", "Si", "Si", "Si", "Si", "Si", "Si", "Si", "Co", "Co", "Si", "Si", "Si", "Si", "Si", "Si", "Si", "Si", "Co", "Co", "Co", "Si", "Ta", "Ta", "Ta", "Ta", "Ta", "Ta", "Ta", "Ta", "Co", "Co", "Co", "Co", "Ta", "Ta", "Ta", "Ta", "Ta", "Ta", "Ta", "Ta", "Co", "Co", "Co", "Co", "Ta", "Ta", "Ta", "Ta", "Ta", "Ta", "Ta", "Ta", "Co", "Co", "Co", "Co", "Ta", "Ta", "Ta", "Ta", "Ta", "Ta", "Ta", "Ta"], "cartesian_positions_angstrom": [[-4.031, 5.587, -13.029], [1.734, 7.513, -13.002], [-2.126, 9.416, -13.006], [-0.186, 3.649, -13.01], [-1.763, 5.261, -11.925], [-3.704, 11.092, -11.896], [-4.345, 3.306, -11.89], [1.435, 5.26, -11.869], [-6.267, 5.896, -11.885], [-3.762, 7.844, -11.873], [-0.494, 7.79, -11.868], [-1.813, 2.059, -11.847], [-4.017, 5.519, -10.418], [-0.181, 3.672, -10.418], [-2.167, 9.425, -10.407], [1.749, 7.555, -9.957], [-2.226, 7.019, -9.928], [-4.47, 9.647, -9.893], [-0.214, 1.396, -9.852], [-0.071, 5.94, -9.838], [-2.469, 3.799, -9.828], [-5.778, 4.053, -9.785], [0.177, 9.285, -9.796], [-5.572, 7.329, -9.766], [-3.564, 8.13, -8.475], [-1.659, 9.401, -8.224], [-3.761, 5.406, -8.07], [1.17, 6.59, -7.953], [-1.458, 1.029, -7.924], [-1.874, 3.466, -7.494], [1.914, 4.362, -7.519], [-5.723, 3.852, -7.323], [-1.896, 7.001, -7.348], [-0.022, 7.634, -6.159], [-3.74, 3.811, -6.017], [-3.903, 7.741, -6.148], [-7.738, 3.919, -6.174], [0.035, 3.835, -6.152], [0.0, 9.616, -4.76], [-3.846, 5.77, -4.76], [-3.846, 9.616, -4.76], [0.0, 1.923, -4.76], [0.0, 5.77, -4.76], [1.923, 5.77, -3.4], [-1.923, 1.923, -3.4], [-1.923, 5.77, -3.4], [-1.923, 9.616, -3.4], [-5.77, 5.77, -3.4], [1.923, 7.693, -2.04], [-1.923, 3.846, -2.04], [-1.923, 7.693, -2.04], [-5.77, 3.846, -2.04], [-5.77, 7.693, -2.04], [-3.846, 7.693, -0.68], [-7.693, 3.846, -0.68], [0.0, 3.846, -0.68], [0.0, 7.693, -0.68], [-3.846, 3.846, -0.68], [-3.846, 9.616, 0.68], [0.0, 1.923, 0.68], [0.0, 5.77, 0.68], [0.0, 9.616, 0.68], [-3.846, 5.77, 0.68], [-1.923, 5.77, 2.04], [-1.923, 9.616, 2.04], [-5.77, 5.77, 2.04], [1.923, 5.77, 2.04], [-1.923, 1.923, 2.04], [-1.923, 7.693, 3.4], [-5.77, 3.846, 3.4], [-5.77, 7.693, 3.4], [1.923, 7.693, 3.4], [-1.923, 3.846, 3.4], [0.0, 3.846, 4.76], [0.0, 7.693, 4.76], [-3.846, 3.846, 4.76], [-3.846, 7.693, 4.76], [-3.846, 11.539, 4.76], [-5.629, 4.576, 7.259], [-0.012, 5.819, 6.124], [-0.217, 9.61, 6.188], [-3.883, 5.73, 6.073], [-3.521, 9.614, 6.021], [0.141, 2.353, 6.657], [-1.961, 1.586, 7.335], [2.01, 6.091, 7.378], [-2.018, 6.255, 7.432], [3.653, 7.796, 7.055], [-1.992, 10.041, 7.503], [-1.642, 4.97, 9.274], [0.95, 7.389, 9.123], [-4.812, 5.4, 9.284], [0.612, 2.602, 9.076], [-2.698, 2.857, 9.239], [-1.296, 8.408, 8.971], [-4.438, 8.626, 9.054], [-7.251, 3.232, 9.198], [-3.007, 6.862, 9.608], [-1.128, 1.104, 9.613], [-4.947, 3.046, 9.768], [0.76, 4.959, 9.975], [-0.866, 3.284, 11.255], [2.448, 6.583, 11.209], [-0.864, 6.625, 11.219], [-5.269, 7.186, 11.17], [-3.36, 4.601, 11.28], [-2.732, 9.142, 11.166], [-3.43, 1.398, 11.249], [-6.558, 4.686, 11.258], [-3.071, 6.894, 12.332], [-1.145, 1.089, 12.345], [0.768, 4.96, 12.331], [-5.004, 3.032, 12.368], [-2.727, 2.748, 13.65], [-4.645, 8.517, 13.619], [-4.707, 5.303, 13.654], [1.053, 7.213, 13.629], [-7.248, 3.298, 13.637], [-1.482, 5.231, 13.639], [-1.429, 8.464, 13.627], [0.518, 2.695, 13.648], [-1.144, 1.103, 14.84], [-3.066, 6.884, 14.851], [-4.992, 3.028, 14.863], [0.782, 4.957, 14.843], [-6.572, 4.669, 16.093], [-0.802, 6.59, 16.092], [-0.857, 3.369, 16.093], [-2.784, 9.138, 16.093], [-3.401, 1.383, 16.095], [-5.326, 7.157, 16.091], [2.42, 6.537, 16.091], [-3.343, 4.615, 16.099], [-4.99, 3.03, 17.338], [0.78, 4.953, 17.334], [-1.14, 1.105, 17.328], [-3.064, 6.88, 17.35], [-2.721, 2.754, 18.546], [-4.656, 8.511, 18.552], [-4.707, 5.287, 18.549], [1.064, 7.221, 18.553], [-7.253, 3.293, 18.544], [-1.473, 5.23, 18.55], [-1.415, 8.473, 18.556], [0.503, 2.688, 18.552]]}, "structure_relaxed_in_r2scan": {"lattice_angstrom": [[3.846, 7.693, 0.0], [-7.693, 3.846, 0.0], [-4.785, -0.66, 32.898]], "species": ["Co", "Co", "Co", "Co", "Ta", "Ta", "Ta", "Ta", "Ta", "Ta", "Ta", "Ta", "Co", "Co", "Co", "Co", "Si", "Si", "Si", "Si", "Si", "Si", "Si", "Si", "Co", "Si", "Ta", "Si", "Si", "Si", "Si", "Si", "Si", "Si", "Si", "Si", "Si", "Si", "Si", "Si", "Si", "Si", "Si", "Si", "Si", "Si", "Si", "Si", "Si", "Si", "Si", "Si", "Si", "Si", "Si", "Si", "Si", "Si", "Si", "Si", "Si", "Si", "Si", "Si", "Si", "Si", "Si", "Si", "Si", "Si", "Si", "Si", "Si", "Si", "Si", "Si", "Si", "Si", "Si", "Si", "Si", "Si", "Si", "Si", "Si", "Si", "Si", "Co", "Co", "Si", "Si", "Si", "Si", "Si", "Si", "Si", "Si", "Co", "Co", "Co", "Si", "Ta", "Ta", "Ta", "Ta", "Ta", "Ta", "Ta", "Ta", "Co", "Co", "Co", "Co", "Ta", "Ta", "Ta", "Ta", "Ta", "Ta", "Ta", "Ta", "Co", "Co", "Co", "Co", "Ta", "Ta", "Ta", "Ta", "Ta", "Ta", "Ta", "Ta", "Co", "Co", "Co", "Co", "Ta", "Ta", "Ta", "Ta", "Ta", "Ta", "Ta", "Ta"], "cartesian_positions_angstrom": [[-4.048, 5.624, -13.036], [1.725, 7.55, -13.072], [-2.136, 9.456, -13.03], [-0.204, 3.688, -13.024], [-1.781, 5.28, -11.882], [-3.762, 11.13, -11.897], [-4.378, 3.338, -11.881], [1.428, 5.323, -11.859], [-6.289, 5.954, -11.844], [-3.764, 7.88, -11.843], [-0.461, 7.836, -11.856], [-1.845, 2.06, -11.819], [-4.039, 5.558, -10.384], [-0.21, 3.716, -10.387], [-2.152, 9.461, -10.424], [1.728, 7.589, -9.829], [-2.206, 7.071, -9.934], [-4.441, 9.708, -9.875], [-0.251, 1.431, -9.838], [-0.064, 5.985, -9.816], [-2.515, 3.824, -9.81], [-5.8, 4.093, -9.799], [0.146, 9.304, -9.779], [-5.585, 7.395, -9.764], [-3.594, 8.112, -8.492], [-1.717, 9.415, -8.207], [-3.821, 5.456, -8.041], [1.194, 6.602, -7.869], [-1.451, 1.046, -7.876], [-1.882, 3.476, -7.518], [1.908, 4.343, -7.456], [-5.754, 3.891, -7.336], [-1.836, 6.934, -7.446], [-0.074, 7.638, -6.143], [-3.738, 3.818, -6.025], [-3.875, 7.757, -6.172], [-7.748, 3.905, -6.158], [0.012, 3.835, -6.148], [0.0, 9.616, -4.76], [-3.846, 5.77, -4.76], [-3.846, 9.616, -4.76], [0.0, 1.923, -4.76], [0.0, 5.77, -4.76], [1.923, 5.77, -3.4], [-1.923, 1.923, -3.4], [-1.923, 5.77, -3.4], [-1.923, 9.616, -3.4], [-5.77, 5.77, -3.4], [1.923, 7.693, -2.04], [-1.923, 3.846, -2.04], [-1.923, 7.693, -2.04], [-5.77, 3.846, -2.04], [-5.77, 7.693, -2.04], [-3.846, 7.693, -0.68], [-7.693, 3.846, -0.68], [0.0, 3.846, -0.68], [0.0, 7.693, -0.68], [-3.846, 3.846, -0.68], [-3.846, 9.616, 0.68], [0.0, 1.923, 0.68], [0.0, 5.77, 0.68], [0.0, 9.616, 0.68], [-3.846, 5.77, 0.68], [-1.923, 5.77, 2.04], [-1.923, 9.616, 2.04], [-5.77, 5.77, 2.04], [1.923, 5.77, 2.04], [-1.923, 1.923, 2.04], [-1.923, 7.693, 3.4], [-5.77, 3.846, 3.4], [-5.77, 7.693, 3.4], [1.923, 7.693, 3.4], [-1.923, 3.846, 3.4], [0.0, 3.846, 4.76], [0.0, 7.693, 4.76], [-3.846, 3.846, 4.76], [-3.846, 7.693, 4.76], [-3.846, 11.539, 4.76], [-5.645, 4.549, 7.288], [-0.016, 5.814, 6.113], [-0.201, 9.601, 6.192], [-3.942, 5.727, 6.062], [-3.455, 9.64, 5.98], [0.186, 2.377, 6.643], [-1.907, 1.641, 7.317], [2.015, 6.079, 7.359], [-2.053, 6.152, 7.39], [3.663, 7.786, 7.065], [-1.971, 9.985, 7.553], [-1.641, 5.003, 9.303], [0.994, 7.365, 9.126], [-4.812, 5.411, 9.278], [0.624, 2.572, 9.076], [-2.683, 2.895, 9.242], [-1.185, 8.408, 9.015], [-4.492, 8.618, 9.047], [-7.248, 3.24, 9.182], [-2.974, 6.904, 9.541], [-1.129, 1.111, 9.559], [-4.94, 3.039, 9.796], [0.763, 4.969, 9.953], [-0.842, 3.282, 11.244], [2.448, 6.581, 11.239], [-0.844, 6.625, 11.249], [-5.266, 7.208, 11.166], [-3.368, 4.625, 11.267], [-2.717, 9.137, 11.098], [-3.4, 1.426, 11.249], [-6.576, 4.683, 11.249], [-3.074, 6.889, 12.362], [-1.143, 1.104, 12.375], [0.786, 4.957, 12.37], [-4.988, 3.046, 12.39], [-2.72, 2.764, 13.681], [-4.645, 8.528, 13.639], [-4.713, 5.306, 13.682], [1.045, 7.212, 13.653], [-7.239, 3.303, 13.655], [-1.471, 5.233, 13.669], [-1.425, 8.468, 13.629], [0.52, 2.707, 13.675], [-1.142, 1.106, 14.867], [-3.061, 6.883, 14.868], [-4.986, 3.03, 14.885], [0.788, 4.965, 14.863], [-6.576, 4.679, 16.127], [-0.804, 6.611, 16.124], [-0.874, 3.368, 16.127], [-2.798, 9.148, 16.115], [-3.408, 1.376, 16.129], [-5.33, 7.147, 16.121], [2.427, 6.54, 16.122], [-3.336, 4.614, 16.133], [-4.991, 3.034, 17.371], [0.778, 4.957, 17.363], [-1.143, 1.116, 17.368], [-3.067, 6.887, 17.36], [-2.722, 2.771, 18.598], [-4.673, 8.534, 18.58], [-4.715, 5.285, 18.591], [1.048, 7.232, 18.584], [-7.264, 3.296, 18.59], [-1.472, 5.231, 18.578], [-1.421, 8.491, 18.592], [0.504, 2.694, 18.594]]}}], "notes_on_the_results": {"notes": ["in its cell the two crystals have mixed, so the interface isn't abrupt: the barrier there is that of the mixed layer found, and not of the contact's own crystal and face, and the interface energy includes the heat of that reaction, as far as this thin cell and short search let it go", "the search could add or remove atoms at the chemical potentials given, as if from a reservoir, and the interface energy includes what that gained; had the two crystals been their only source, with pure elements left over, the same cells would give 0.38 J/m², or less if those elements reacted in turn"]}, "run_times": ["structure search with the learned potential PET-MAD, 2 runs (145 to 187 atoms): 871 to 1,147 s each on 16 vCPUs (AMD EPYC).", "r²SCAN relaxation in our DFT code (145 atoms): 226 s on 16 vCPUs (Intel Xeon).", "r²SCAN single point in our DFT code (145 atoms): 1,869 s on 16 vCPUs (Intel Xeon)."]}